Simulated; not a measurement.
{"formula": "CaPaWO6", "space_group": "P-31c", "property": "effective masses", "method": {"name": "r²SCAN without spin–orbit coupling or phonons, as the bare bands' conductivity masses, averaged over each edge's carriers at 300 K", "program": "The DFT code and BoltzTraP2 26.3.1", "known_error": "We have no test on magnets or on bands as narrow as its holes', whose masses depend strongly on the functional, and whose real carriers often hop as small polarons."}, "notes": ["A carrier's mass is the harmonic mean over directions.", "The distance to the next band is the least at one k-point, among the states within 0.1 eV of the edge.", "A density-of-states mass is that of one band with both spins which would hold as many carriers.", "The moments are held in their order, which a real crystal may have lost at 300 K. Another order, even of nearly the same energy, can halve or double a heavy mass.", "Values are capped at 50 mₑ. A heavier mass is only rough, and the interpolation's noise can make it far too light.", "In reality an actinide's 5f bands are much changed by spin–orbit coupling and by correlation, which are left out, so the figures for any edge that is made of them are only a rough guide.", "Coordinates of k are in the reciprocal axes of the conventional cell.", "The remaining notes are on the crystal's structure and ground state.", "Few compounds of Pa have been made, so a missing competing phase is likelier than usual.", "The magnetic orders were compared without spin–orbit coupling, which is strong on W, and can change which is lowest.", "r²SCAN can choose the wrong magnetic order, or give one to a crystal that really has none."], "caution": "Some of these results are doubtful; see the notes after them.", "values": {"electron_mass_mₑ": 2.4, "electron_masses_by_direction_mₑ": {"in the ab plane": 1.7, "along c": 13}, "electron_density_of_states_mass_mₑ": 2.9, "effective_density_of_conduction_states_at_300_K_per_cm3": 1.2e+20, "conduction_bottom_at": "near k = (0.33, 0.33, 0.45)", "distance_to_the_next_conduction_band_of_its_spin_eV": 0.01, "distance_to_the_conduction_bottom_of_the_other_spin_eV": 0.24, "hole_mass_mₑ": 11, "hole_masses_by_direction_mₑ": {"in the ab plane": 7.4, "along c": "over 50"}, "hole_density_of_states_mass_mₑ": 12, "effective_density_of_valence_states_at_300_K_per_cm3": 1.1e+21, "valence_top_at": "near k = (0.33, 0.33, 0.16)", "distance_to_the_next_valence_band_of_its_spin_eV": 0.0, "distance_to_the_valence_top_of_the_other_spin_eV": "over 3"}, "structure": {"cell": {"a": 5.601, "c": 9.426}, "sites": [["Ca", "2b", 0, 0, 0], ["Pa", "2c", "1/3", "2/3", 0.25], ["W", "2d", "2/3", "1/3", 0.25], ["O", "12i", 0.0288, 0.3744, 0.6398]], "relaxed_in": "r²SCAN", "starting_structure": "a calculated one from the Alexandria database"}, "ground_state": {"method": "r²SCAN", "program": "dft", "energy_above_hull_meV_per_atom": 183, "magnetic_order": "ferromagnetic", "kind_of_order_is_decided_in_this_method": false}, "notes_on_the_results": {"notes": ["The valence band comes within 0.02 eV of its top at a point near k = (0.33, 0.33, 0.45) too.", "Holes, whose edge lies at a point near k = (0.33, 0.33, 0.16): 7.41 mₑ in the ab plane and 140 along c, with a harmonic mean of 10.8. Their band comes within 0.02 eV of that edge at a point near k = (0.33, 0.33, 0.45), where the gap counts as direct. Their density-of-states mass, that of one band with both spins which would hold as many carriers as all their valleys do, is 12.4 mₑ. Two bands of one spin meet at the edge, to within 5 meV. The other spin's edge lies about 3.14 eV lower.", "The gap of these bands, 0.30 eV, is well under HSE06's, 1.24, but HSE06 can overstate the gaps of such compounds, so either may be the nearer.", "The real crystal may be a metal, without these band edges.", "The remaining notes are on the crystal's structure and ground state.", "The magnetic order is undecided, since the lowest states are too close to rank with confidence.", "Without a U, the gap in r²SCAN of a compound with moments on an open d shell can be several times too narrow."]}, "run_times": {"this_property": ["r²SCAN single point with band energies, 6 runs (18 atoms, 196 k-points, spin-polarised): from 18 s (bands at 7 k-points) to 76 s (bands at 320 k-points) on 16 vCPUs (Intel Xeon), summing to 3.8 min.", "BoltzTraP2, band interpolation and Boltzmann transport (18 atoms, 8 bands, 159 irreducible k-points): 6 s on 4 vCPUs (AMD EPYC).", "Together these used 62 vCPU-minutes."]}}